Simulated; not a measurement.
{"formula": "CsV(PO4)2", "space_group": "C2/m", "property": "spin–orbit splittings at the band edges", "method": {"name": "r²SCAN with spin–orbit coupling", "program": "dft", "known_error": "In our tests on 11 semiconductors with no atom heavier than tellurium, r²SCAN's split-off energies were typically 5% under the measured ones (in Carrier and Wei, arXiv:cond-mat/0403409), while its gaps are usually too narrow, and its spin splittings have had only one test against measurement (Sakano et al., arXiv:1205.3005)."}, "notes": ["The bands, and so the gap, were made self-consistent with spin–orbit coupling, with no atom moved.", "The crystal has an inversion, which with time reversal keeps every level twofold, so no band's spins are split.", "Coordinates of k are in the reciprocal axes of the conventional cell.", "The remaining notes are on the crystal's structure and ground state.", "The gap in r²SCAN is typically 20 to 30% too narrow, by our tests."], "structure": {"cell": {"a": 8.243, "b": 5.12, "c": 8.819, "beta": 94.97}, "sites": [["Cs", "2a", 0, 0, 0], ["V", "2c", 0, 0, 0.5], ["P", "4i", 0.3663, 0, 0.6807], ["O", "4i", 0.2173, 0, 0.5586], ["O", "4i", 0.3207, 0, 0.8395], ["O", "8j", 0.0299, 0.2572, 0.3537]], "relaxed_in": "r²SCAN", "starting_structure": "a calculated one, made by putting other elements into a structure from the Materials Project or the Crystallography Open Database and relaxing it with the learned potential PET-OMat"}, "values": {"r²SCAN_gap_without_the_coupling_eV": 1.31, "r²SCAN_gap_with_the_coupling_eV": 1.31, "valence_top_at": "zone-boundary point k = (1, 0, −0.5)", "conduction_bottom_at": "Γ", "valence_spin_splitting_meV": 0, "valence_spin_splitting_coefficient_α_eV_Å": 0, "conduction_spin_splitting_meV": 0, "conduction_spin_splitting_coefficient_α_eV_Å": 0}, "ground_state": {"method": "r²SCAN", "program": "dft", "energy_above_hull_meV_per_atom": 43, "magnetic_order": "none"}, "notes_on_the_results": {"notes": ["Without the coupling, neither edge is a threefold level that lies clear of the other bands, so no split-off energy is given.", "The remaining notes are on the crystal's structure and ground state.", "The crystal lies 43 meV per atom above another structure of this formula, one built by analogy with a form of CsNbP₂O₈, in space group P2_1/c."]}, "run_times": {"this_property": ["r²SCAN+SOC single point with band energies (12 atoms, 50 k-points, with a search for the band edges over many further k-points): 16 s on 16 vCPUs (Intel Xeon)."]}}